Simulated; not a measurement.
{"formula": "Ti6In2H", "space_group": "Fm-3m", "property": "relaxed structure and formation energy", "method": {"name": "r²SCAN", "program": "dft", "known_error": "On alloys and other crystals with few anions or none in our tests, it missed measured formation enthalpies by 0.05 eV per atom and volumes by 1.5% on average. Its competing phases and elements may have used any of our builds. Put on one zero, their energies agreed within 0.13 meV per atom in nine of ten, but about one magnetic run in fifty ended in another state."}, "notes": ["A learned potential took the relaxation's first steps, and DFT finished it. No distortion of lower symmetry was looked for, except any that an order of spins or orbitals brings, so the crystal may be unstable against one.", "The hull is built from a list of measured and predicted phases of these elements, in the same method. Most of those were relaxed by a learned potential and then loosely by DFT, which in a few left the potential's cell as it was.", "In our tests the cohesive energies of 22 transition metals missed by 0.4 eV per atom on average, and a compound carries its elements' errors in proportion.", "The states at the Fermi level are averaged over about 0.1 eV.", "The formation energy is relative to ω-Ti (lower in r²SCAN than its usual form), tetragonal In and H₂ molecules.", "Our list of phases has no other structure of this formula, so none was compared."], "caution": "Some of these results are doubtful; see the notes after them.", "structure": {"cell": {"a": 8.343}, "sites": [["Ti", "24e", 0.2491, 0, 0], ["In", "8c", 0.25, 0.25, 0.25], ["H", "4a", 0, 0, 0]], "relaxed_in": "r²SCAN", "before_relaxation": {"source": "a calculated one from the Alexandria database", "space_group": "Fm-3m", "cell": {"a": 8.327}, "sites": [["Ti", "24e", 0.2506, 0, 0], ["In", "8c", 0.25, 0.25, 0.25], ["H", "4a", 0, 0, 0]]}}, "values": {"formation_energy_eV_per_atom": -0.267, "energy_above_hull_meV_per_atom": 6, "cohesive_energy_eV_per_atom": 4.18, "band_gap_eV": 0.0, "states_at_fermi_level_per_eV_per_atom": 0.75, "unenhanced_sommerfeld_coefficient_mJ_per_K2_per_mol_of_atoms": 1.77, "density_g_per_cm3": 5.92, "volume_Å3_per_atom": 16.13, "magnetic_order": "antiferromagnetic", "kind_of_order_is_decided_in_this_method": true, "net_moment_μB_per_formula_unit": 0.0, "dimensions_of_bonding": 3, "is_polar": false, "nearest_neighbours_Å": {"Ti–H": 2.08, "Ti–In": 2.95}, "neighbours": {"Ti": "1 H at 2.08 Å, 8 Ti (4 at 2.94 and 4 at 2.96 Å) and 4 In at 2.95 Å", "In": "12 Ti at 2.95 Å [cuboctahedron]", "H": "6 Ti at 2.08 Å [HTi₆ octahedron]"}, "lowest_mixture_of_other_formulas": [{"formula": "Ti3InH", "space_group": "Pm-3m", "share_of_atoms": 0.556, "formation_energy_eV_per_atom": -0.335, "structure_is_from": "OQMD"}, {"formula": "Ti3In", "space_group": "I4/mmm", "share_of_atoms": 0.444, "formation_energy_eV_per_atom": -0.197, "structure_is_from": "the Materials Project"}], "energy_above_that_mixture_meV_per_atom": 6}, "notes_on_the_results": {"notes": ["The relaxed crystal is itself among the listed phases, one from Alexandria.", "Only some starts reach its moments, and DFT often gives such a metal moments that the real one lacks, so this one's may not be real.", "In its magnetic order, a distortion strains the crystal by up to 0.6% and shifts atoms by up to 0.03 Å, which is averaged out in the structure that is given. Before that averaging, 2/3 of Ti has 1 H at 2.07 Å and 1/3 has 1 H at 2.10 Å."]}, "run_times": {"relaxation_and_ground_state": ["The learned potential PET-MAD, first guess at the structure, which DFT may not use (9 atoms): 18 s on 4 vCPUs (AMD EPYC).", "r²SCAN single point, 15 runs: from 9 s (9 atoms, 6×6×6 k-mesh, light settings) to 65 s (9 atoms, 6×6×6 k-mesh, spin-polarised, light settings) on 4 vCPUs (Intel Xeon), summing to 8.0 min.", "r²SCAN single point, 2 runs (9 atoms, 9×9×9 k-mesh, spin-polarised): 43 to 47 s each on 16 vCPUs (Intel Xeon).", "r²SCAN relaxation, 2 runs (9 atoms, 7×7×7 k-mesh, 6 steps): 17 to 22 s each on 4 vCPUs (Intel Xeon).", "r²SCAN relaxation, 2 runs (9 atoms, 9×9×9 k-mesh, spin-polarised): 42 s (5 steps) and 78 s (6 steps) on 16 vCPUs (Intel Xeon).", "r²SCAN single point with band energies (9 atoms, 9×9×9 k-mesh, bands at 145 k-points, spin-polarised): 39 s on 16 vCPUs (Intel Xeon).", "Together these used 1.7 vCPU-hours."]}}